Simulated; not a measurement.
{"formula": "TlFe2S3", "space_group": "P2_1/m", "property": "lattice thermal conductivity", "of": {"temperature_K": 300}, "method": {"name": "the phonons' Boltzmann equation with three-phonon, four-phonon and isotope scattering but none by spins, and wave-like tunnelling between branches, on forces from r²SCAN", "program": "The DFT code, phono3py 4.13 and FourPhonon 1.3, with our own scripts for the force constants", "known_error": "In our tests near 300 K, some in PBEsol, crystals that were too anharmonic for this method or had imaginary modes came out at 0.3 to 4 times the measured value."}, "notes": ["The forces are those of the antiferromagnetic state that was calculated, at 0 K. Heat that the spins carry is left out, and so is their scattering of phonons. That scattering would lower the lattice's part, above all where the spins are disordered. In our test at 300 K, MnF₂, MnO and MnTe, and NiO and Fe₂O₃ with a U, came out at 0.7 to 1.4 times their measured conductivities, but Cr₂O₃ at 3.4 times.", "An element's sites are numbered in the order in which the structure lists them.", "Wavevectors q are in the reciprocal axes of the conventional cell.", "The vibrations are calculated without spin–orbit coupling, which can shift them with such heavy atoms.", "The remaining notes are on the crystal's structure and ground state.", "r²SCAN can choose the wrong magnetic order, or give one to a crystal that really has none."], "caution": "Some of these results are doubtful; see the notes after them.", "structure": {"cell": {"a": 7.185, "b": 5.47, "c": 7.228, "beta": 102.86}, "sites": [["Tl", "2e", 0.1711, 0.25, 0.3473], ["Fe", "4f", 0.364, 0.5001, 0.8424], ["S", "2e", 0.1162, 0.25, 0.7911], ["S", "2e", 0.6298, 0.25, 0.8993], ["S", "2e", 0.6311, 0.25, 0.3967]], "relaxed_in": "r²SCAN", "starting_structure": "a measured one from the Crystallography Open Database"}, "values": {"conductivity_W_per_m_K": null}, "ground_state": {"method": "r²SCAN", "program": "dft", "energy_above_hull_meV_per_atom": 0, "magnetic_order": "antiferromagnetic"}, "notes_on_the_results": {"notes": ["The conductivity isn't settled, since at 300 K the calculated widths of its phonons are on average 9.1% of their frequencies, and we trust this perturbation theory only up to 8%. Without four-phonon scattering, whose calculated rates are unsure once they are so high, the mean width would be 4.9%. The fitted force constants give no imaginary phonon.", "The solution itself came to 0.77 W/(m K), as a mean over directions. That and the figures below may be far off, and count as no values. In our tests, crystals that were too anharmonic mostly came out at 0.4 to 0.9 times their measured conductivities, but CuI at 4 times. The force constants were fitted to the forces in 58 randomly displaced supercells, with Born charges found by perturbation theory with PBEsol+U, on the crystal as relaxed in that, with a U of 3.5 eV on Fe.", "By direction, the solution came to 0.18 W/(m K) along a, 1.91 along b and 0.21 along c, and its principal values are 0.16, 0.25 and 1.91. The lowest lies 29° from a.", "The heat capacity is 1.64 MJ/(m³ K). In displacements as large as classical thermal motion's, the cubic forces are 21% of the harmonic ones. The strongest bonds set that figure, which says little of a loosely held atom. Over all the modes, most of which carry little heat, the phonons' widths are on average 9.1% of their frequencies, and would be 4.9% without four-phonon scattering. Four-phonon collisions make 34% of the scattering of those that carry the heat.", "Half of the heat is carried by phonons below 119 cm⁻¹, and nine tenths below 204, in a spectrum that reaches 407 and whose widest gap runs from 214 to 282. Half is carried by free paths of over 5.1 nm, in modes that hold 2.7% of the heat capacity. Half is carried by phonons that are faster than 2.4 km/s, and half by those that live longer than 1.7 ps. These medians follow whichever modes still carry the heat, so more scattering can raise them. Those figures are of the mean over directions. In the worst one, half of the heat is carried by modes that hold 0.19% of the heat capacity, and the carriers' velocities have a median component that way of 0.79 km/s, and their lifetimes a median of 7.2 ps. In the best, those are 2.3%, 2.8 km/s and 1.6 ps.", "By frequency, in steps of 50 cm⁻¹ from zero, the shares of the heat are 18, 24, 22, 24, 3, 1 and 4%, with 3% above 350. By branch, counted from the lowest at each wavevector, the first 6 carry 6, 4, 3, 0, 0 and 1%, and the other 30 together 86%.", "These are the 8 modes with the largest shares of the heat on this mesh of 891 wavevectors, each with its number of equivalent wavevectors, its frequency, speed and lifetime, and their joint share: branch 2 at q = (1/9, 0, −1/9), ×2, 9 cm⁻¹, 1.8 km/s, 27 ps, 0.8%; branch 3 at q = (1/9, 0, 0), ×2, 13 cm⁻¹, 2.4 km/s, 14 ps, 0.7%; branch 3 at q = (0, 0, 1/9), ×2, 12 cm⁻¹, 2.1 km/s, 16 ps, 0.7%; branch 15 at q = (4/9, 5/11, 1/9), ×4, 137 cm⁻¹, 4.0 km/s, 2.5 ps, 0.5%; branch 2 at q = (1/9, 1/11, 0), ×4, 12 cm⁻¹, 1.4 km/s, 14 ps, 0.5%; branch 11 at q = (2/9, 3/11, −2/9), ×4, 90 cm⁻¹, 4.1 km/s, 2.3 ps, 0.5%; branch 1 at q = (0, 0, 1/9), ×2, 5 cm⁻¹, 1.5 km/s, 20 ps, 0.4%; branch 11 at q = (1/9, 3/11, 0), ×4, 89 cm⁻¹, 4.3 km/s, 1.9 ps, 0.4%. The modes nearest Γ also stand for the longer waves that the mesh misses, so their shares, and those of the lowest frequencies, depend on the mesh. The four-phonon rates are sampled at random, so the lifetime and share of a mode that is scattered mostly that way can be far off.", "It would be 57% higher without four-phonon scattering, 1% higher with one isotope of each element, and 1% lower by relaxation times, which treat every collision as resisting the flow. Tunnelling between modes gives 19% of it, or 0.14 W/(m K), which is left out of the shares of the heat above. Our own correction for the longest sound waves, which phono3py's mesh samples poorly, gives 2% of the conductivity. In grains of 100 nm, whose walls scatter every phonon, it is 0.74 W/(m K), or 96% as much. That includes 0.14 W/(m K) of tunnelling, which was calculated again with the walls' scattering added to the modes' widths. Of the heat in those grains, tunnelling aside, half is carried below 124 cm⁻¹ and nine tenths below 204, and the lowest three branches carry 12%. With tunnelling, the conductivity within such a grain is 0.16 W/(m K) along a, 1.84 along b and 0.20 along c. Tunnelling isn't calculated again for the mean values without four-phonon scattering and with one isotope of each element, but is held at 0.14 W/(m K).", "By the fitted force constants, the lowest optical mode at Γ is 25 cm⁻¹, moving the atoms mostly along b, with 100% of its kinetic energy on Tl; and the lowest mode of the waves that double the cell, at q = (1/2, 0, 0), is 12 cm⁻¹, moving the atoms mostly along c, with 43% of its kinetic energy on Tl, 29% on Fe and 28% on S (11% on S1). Under 40 cm⁻¹ the fit can be off by tens of cm⁻¹, and can hide a weak instability. A mode can be low because its atoms are heavy, so these shares needn't show which atom is held most loosely.", "At 300 K its phonons are strongly damped. Heat then also shifts their frequencies, which is left out, and can change the value by a third or more.", "In its harmonic spectrum, by frozen waves, a mode at Γ or on the zone's boundary is too soft, beside the calculation's noise, to be sure of its frequency or that it's real.", "The remaining notes are on the crystal's structure and ground state.", "The crystal's relaxation began in space group Cmcm with 12 atoms in the primitive cell, and didn't keep that symmetry.", "Without a U, the gap in r²SCAN of a compound with moments on an open d shell can be several times too narrow."]}, "run_times": {"this_property": ["Drawing of randomly displaced supercells: 2 s on 4 vCPUs (AMD EPYC).", "r²SCAN single point, 62 runs (spin-polarised): from 20 s (72 atoms, 3 k-points) to 4.2 min (120 atoms, 2×2×2 k-mesh) on 16 vCPUs, summing to 65 min.", "PBEsol+U single point (24 atoms, 24 k-points, spin-polarised): 25 s on 4 vCPUs (AMD EPYC).", "PBEsol+U relaxation, 2 runs (24 atoms, spin-polarised): 18 s (24 k-points, 7 steps) and 23 s (80 k-points, 2 steps) on 16 vCPUs (AMD EPYC).", "PBEsol+U single point with band energies, 4 runs (24 atoms, 80 k-points, spin-polarised): from 17 s (bands at 15 k-points) to 35 s (bands at 57 k-points) on 16 vCPUs (AMD EPYC), summing to 1.8 min.", "PBEsol+U DFPT permittivity and Born charges with their ground state (24 atoms, 48 k-points, further k-points of its own for the field's response, spin-polarised): 2.3 min on 16 vCPUs (AMD EPYC).", "phono3py and FourPhonon, phonon Boltzmann transport with three-phonon scattering and randomly sampled four-phonon processes, after a fit of force constants to given forces (12 atoms, 891 three-phonon q-points): 9.8 min on 16 vCPUs (AMD EPYC).", "Together these used 21 vCPU-hours."]}}